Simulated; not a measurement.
{"material": "amorphous Al₀.₉Hf₀.₁O₁.₅₅ on 4H-SiC", "family": "amorphous insulators on GaN and silicon carbide", "design": {"channel": "4H-SiC", "host": "Al", "guest": "Hf", "share": 0.1, "nitrogen": 0}, "what": "one periodic stack of amorphous Al₀.₉Hf₀.₁O₁.₅₅ and 4H-SiC(0001), with two interfaces", "formula": "Al40Hf4C120H24O80Si120", "method": "Quenched from the melt with the learned potential PET-MAD, and partly relaxed in r²SCAN with the channel's inner planes held. The barriers use this stack's line-up, HSE06 edges for the channel, and dielectric-dependent PBE0 edges for the vibrating glass. The channel is two mirrored halves, whose backs are capped with hydrogen and face each other across a gap.", "check_against_measurements": {"summary": "Barriers for holes were compared with 18 photoemission values from three groups, mostly of simple oxides on GaN. A change of insulator within one group's values was 0.63 eV off, against 1.03 eV for predicting no change, but among the metal oxides alone it was hardly better than predicting no change. Barriers for electrons failed the same check (1.6 eV off, no better than no change), and oxynitrides, the interface's own dipole and the other properties are unchecked.", "properties": {"barrier for holes": {"bar": "missed, with an error in a change of 0.63 eV, where 0.5 was allowed and predicting no change gives 1.03", "least_change_taken_as_resolved": "0.65 eV"}}, "failed": {"barrier for electrons": "an error in a change of 1.63 eV, against a bar of 0.50 and 1.60 for predicting no change"}}, "caveats": ["The hybrid's gaps of these glasses can miss those of real films by about 2 eV either way. Silica's is 9.9 eV against a measured 8.9 (Afanas'ev and Stesmans, 2000), and MgO's barriers on GaN are 2.3 eV for holes and 0.1 for electrons, against a measured 1.2 and 2.8 (Supardan and colleagues, 2019)."], "caution": "Some of these results are doubtful; see the notes after them.", "against_photoemission": "This very pair wasn't compared. In the check's Al₂O₃ on 4H-SiC, the insulator's conduction edge over the channel's valence edge is 0.82 eV below one group's measured value, and the barrier for holes is 0.71 eV above one group's measured value. This design may miss by another amount.", "quench_ps": 13.8, "barriers_ev": {"electrons": 1.351, "holes": 2.619}, "r2scan_gap_at_one_k_point_ev": 2.676, "largest_force_left_ev_angstrom": 0.098, "structure_from_learned_potential": {"lattice_angstrom": [[9.228, 5.328, 0.0], [-9.228, 5.328, 0.0], [0.0, 0.0, 44.89]], "sites_fractional": [["Si", 0.9969, 0.5009, 0.6097], ["Si", 0.1633, 0.8342, 0.6101], ["Si", 0.9964, 0.9995, 0.608], ["Si", 0.1658, 0.3358, 0.6117], ["Si", 0.3359, 0.6697, 0.6113], ["Si", 0.3348, 0.1658, 0.6119], ["Si", 0.5015, 0.5014, 0.6114], ["Si", 0.6649, 0.8351, 0.6098], ["Si", 0.4984, 0.9972, 0.6113], ["Si", 0.6661, 0.3368, 0.6112], ["Si", 0.8334, 0.6695, 0.6087], ["Si", 0.837, 0.1674, 0.6108], ["C", 0.1674, 0.6681, 0.5974], ["C", 0.3321, 0.9994, 0.597], ["C", 0.1671, 0.1688, 0.5979], ["C", 0.334, 0.5009, 0.598], ["C", 0.4991, 0.8325, 0.5958], ["C", 0.4987, 0.3342, 0.5969], ["C", 0.6655, 0.6677, 0.5966], ["C", 0.8308, 0.0009, 0.5955], ["C", 0.6679, 0.1684, 0.5984], ["C", 0.8322, 0.5022, 0.5959], ["C", 0.9993, 0.8342, 0.5952], ["C", 0.0005, 0.3347, 0.5965], ["Si", 0.1673, 0.6672, 0.5547], ["Si", 0.3332, 0.9999, 0.5547], ["Si", 0.1673, 0.1677, 0.5549], ["Si", 0.3335, 0.5, 0.5549], ["Si", 0.4996, 0.833, 0.5542], ["Si", 0.4996, 0.3334, 0.5548], ["Si", 0.666, 0.6665, 0.5543], ["Si", 0.8324, 0.0003, 0.5538], ["Si", 0.6669, 0.167, 0.5552], ["Si", 0.8329, 0.5001, 0.5541], ["Si", 1.0, 0.8332, 0.5536], ["Si", 0.0, 0.3333, 0.5544], ["C", 0.1667, 0.5, 0.5405], ["C", 0.3333, 0.8333, 0.5405], ["C", 0.1667, 1.0, 0.5405], ["C", 0.3333, 0.3333, 0.5405], ["C", 0.5, 0.6667, 0.5405], ["C", 0.5, 0.1667, 0.5405], ["C", 0.6667, 0.5, 0.5405], ["C", 0.8333, 0.8333, 0.5405], ["C", 0.6667, 1.0, 0.5405], ["C", 0.8333, 0.3333, 0.5405], ["C", 0.0, 0.6667, 0.5405], ["C", 0.0, 0.1667, 0.5405], ["Si", 0.1667, 0.5, 0.4983], ["Si", 0.3333, 0.8333, 0.4983], ["Si", 0.1667, 1.0, 0.4983], ["Si", 0.3333, 0.3333, 0.4983], ["Si", 0.5, 0.6667, 0.4983], ["Si", 0.5, 0.1667, 0.4983], ["Si", 0.6667, 0.5, 0.4983], ["Si", 0.8333, 0.8333, 0.4983], ["Si", 0.6667, 1.0, 0.4983], ["Si", 0.8333, 0.3333, 0.4983], ["Si", 0.0, 0.6667, 0.4983], ["Si", 0.0, 0.1667, 0.4983], ["C", 0.1667, 0.6667, 0.4842], ["C", 0.3333, 0.0, 0.4842], ["C", 0.1667, 0.1667, 0.4842], ["C", 0.3333, 0.5, 0.4842], ["C", 0.5, 0.8333, 0.4842], ["C", 0.5, 0.3333, 0.4842], ["C", 0.6667, 0.6667, 0.4842], ["C", 0.8333, 0.0, 0.4842], ["C", 0.6667, 0.1667, 0.4842], ["C", 0.8333, 0.5, 0.4842], ["C", 0.0, 0.8333, 0.4842], ["C", 0.0, 0.3333, 0.4842], ["Si", 0.1667, 0.6667, 0.4422], ["Si", 0.3333, 0.0, 0.4422], ["Si", 0.1667, 0.1667, 0.4422], ["Si", 0.3333, 0.5, 0.4422], ["Si", 0.5, 0.8333, 0.4422], ["Si", 0.5, 0.3333, 0.4422], ["Si", 0.6667, 0.6667, 0.4422], ["Si", 0.8333, 0.0, 0.4422], ["Si", 0.6667, 0.1667, 0.4422], ["Si", 0.8333, 0.5, 0.4422], ["Si", 0.0, 0.8333, 0.4422], ["Si", 0.0, 0.3333, 0.4422], ["C", 1.0, 0.5, 0.4283], ["C", 0.1667, 0.8333, 0.4283], ["C", 0.0, 0.0, 0.4283], ["C", 0.1667, 0.3333, 0.4283], ["C", 0.3333, 0.6667, 0.4283], ["C", 0.3333, 0.1667, 0.4283], ["C", 0.5, 0.5, 0.4283], ["C", 0.6667, 0.8333, 0.4283], ["C", 0.5, 1.0, 0.4283], ["C", 0.6667, 0.3333, 0.4283], ["C", 0.8333, 0.6667, 0.4283], ["C", 0.8333, 0.1667, 0.4283], ["Si", 1.0, 0.5, 0.3861], ["Si", 0.1667, 0.8333, 0.3861], ["Si", 0.0, 0.0, 0.3861], ["Si", 0.1667, 0.3333, 0.3861], ["Si", 0.3333, 0.6667, 0.3861], ["Si", 0.3333, 0.1667, 0.3861], ["Si", 0.5, 0.5, 0.3861], ["Si", 0.6667, 0.8333, 0.3861], ["Si", 0.5, 1.0, 0.3861], ["Si", 0.6667, 0.3333, 0.3861], ["Si", 0.8333, 0.6667, 0.3861], ["Si", 0.8333, 0.1667, 0.3861], ["C", 0.1667, 0.6667, 0.3721], ["C", 0.3333, 0.0, 0.3721], ["C", 0.1667, 0.1667, 0.3721], ["C", 0.3333, 0.5, 0.3721], ["C", 0.5, 0.8333, 0.3721], ["C", 0.5, 0.3333, 0.3721], ["C", 0.6667, 0.6667, 0.3721], ["C", 0.8333, 0.0, 0.3721], ["C", 0.6667, 0.1667, 0.3721], ["C", 0.8333, 0.5, 0.3721], ["C", 0.0, 0.8333, 0.3721], ["C", 0.0, 0.3333, 0.3721], ["H", 0.1667, 0.6667, 0.3482], ["H", 0.3333, 0.0, 0.3482], ["H", 0.1667, 0.1667, 0.3482], ["H", 0.3333, 0.5, 0.3482], ["H", 0.5, 0.8333, 0.3482], ["H", 0.5, 0.3333, 0.3482], ["H", 0.6667, 0.6667, 0.3482], ["H", 0.8333, 0.0, 0.3482], ["H", 0.6667, 0.1667, 0.3482], ["H", 0.8333, 0.5, 0.3482], ["H", 0.0, 0.8333, 0.3482], ["H", 0.0, 0.3333, 0.3482], ["Si", 0.0013, 0.5072, 0.0002], ["Si", 0.1711, 0.8375, 0.0007], ["Si", 0.0049, 0.0047, 0.9994], ["Si", 0.171, 0.3378, 0.9979], ["Si", 0.3342, 0.6709, 0.9995], ["Si", 0.3396, 0.1738, 0.9996], ["Si", 0.503, 0.5081, 0.001], ["Si", 0.6728, 0.8367, 0.0005], ["Si", 0.5031, 0.0051, 0.9983], ["Si", 0.6692, 0.3412, 0.9997], ["Si", 0.8392, 0.6737, 0.0007], ["Si", 0.835, 0.1689, 0.9988], ["C", 0.1684, 0.6703, 0.0145], ["C", 0.3371, 0.0058, 0.0138], ["C", 0.1715, 0.1716, 0.0129], ["C", 0.3351, 0.5044, 0.0137], ["C", 0.5042, 0.8378, 0.0126], ["C", 0.5026, 0.3395, 0.0137], ["C", 0.6704, 0.671, 0.0145], ["C", 0.8369, 0.0037, 0.0143], ["C", 0.6689, 0.1723, 0.0126], ["C", 0.835, 0.5039, 0.0145], ["C", 0.0051, 0.8389, 0.0141], ["C", 0.0025, 0.338, 0.0122], ["Si", 0.1668, 0.667, 0.0563], ["Si", 0.3339, 0.0011, 0.0559], ["Si", 0.1675, 0.1674, 0.0555], ["Si", 0.3332, 0.5005, 0.0558], ["Si", 0.5008, 0.8343, 0.0555], ["Si", 0.5001, 0.334, 0.0561], ["Si", 0.6672, 0.6675, 0.0564], ["Si", 0.8338, 0.0006, 0.056], ["Si", 0.667, 0.1675, 0.0554], ["Si", 0.8336, 0.5003, 0.0563], ["Si", 0.001, 0.8345, 0.0561], ["Si", 0.0005, 0.3341, 0.0553], ["C", 0.1667, 0.5, 0.07], ["C", 0.3333, 0.8333, 0.07], ["C", 0.1667, 1.0, 0.07], ["C", 0.3333, 0.3333, 0.07], ["C", 0.5, 0.6667, 0.07], ["C", 0.5, 0.1667, 0.07], ["C", 0.6667, 0.5, 0.07], ["C", 0.8333, 0.8333, 0.07], ["C", 0.6667, 1.0, 0.07], ["C", 0.8333, 0.3333, 0.07], ["C", 0.0, 0.6667, 0.07], ["C", 0.0, 0.1667, 0.07], ["Si", 0.1667, 0.5, 0.1122], ["Si", 0.3333, 0.8333, 0.1122], ["Si", 0.1667, 1.0, 0.1122], ["Si", 0.3333, 0.3333, 0.1122], ["Si", 0.5, 0.6667, 0.1122], ["Si", 0.5, 0.1667, 0.1122], ["Si", 0.6667, 0.5, 0.1122], ["Si", 0.8333, 0.8333, 0.1122], ["Si", 0.6667, 1.0, 0.1122], ["Si", 0.8333, 0.3333, 0.1122], ["Si", 0.0, 0.6667, 0.1122], ["Si", 0.0, 0.1667, 0.1122], ["C", 0.1667, 0.6667, 0.1262], ["C", 0.3333, 0.0, 0.1262], ["C", 0.1667, 0.1667, 0.1262], ["C", 0.3333, 0.5, 0.1262], ["C", 0.5, 0.8333, 0.1262], ["C", 0.5, 0.3333, 0.1262], ["C", 0.6667, 0.6667, 0.1262], ["C", 0.8333, 0.0, 0.1262], ["C", 0.6667, 0.1667, 0.1262], ["C", 0.8333, 0.5, 0.1262], ["C", 0.0, 0.8333, 0.1262], ["C", 0.0, 0.3333, 0.1262], ["Si", 0.1667, 0.6667, 0.1683], ["Si", 0.3333, 0.0, 0.1683], ["Si", 0.1667, 0.1667, 0.1683], ["Si", 0.3333, 0.5, 0.1683], ["Si", 0.5, 0.8333, 0.1683], ["Si", 0.5, 0.3333, 0.1683], ["Si", 0.6667, 0.6667, 0.1683], ["Si", 0.8333, 0.0, 0.1683], ["Si", 0.6667, 0.1667, 0.1683], ["Si", 0.8333, 0.5, 0.1683], ["Si", 0.0, 0.8333, 0.1683], ["Si", 0.0, 0.3333, 0.1683], ["C", 1.0, 0.5, 0.1822], ["C", 0.1667, 0.8333, 0.1822], ["C", 0.0, 0.0, 0.1822], ["C", 0.1667, 0.3333, 0.1822], ["C", 0.3333, 0.6667, 0.1822], ["C", 0.3333, 0.1667, 0.1822], ["C", 0.5, 0.5, 0.1822], ["C", 0.6667, 0.8333, 0.1822], ["C", 0.5, 1.0, 0.1822], ["C", 0.6667, 0.3333, 0.1822], ["C", 0.8333, 0.6667, 0.1822], ["C", 0.8333, 0.1667, 0.1822], ["Si", 1.0, 0.5, 0.2244], ["Si", 0.1667, 0.8333, 0.2244], ["Si", 0.0, 0.0, 0.2244], ["Si", 0.1667, 0.3333, 0.2244], ["Si", 0.3333, 0.6667, 0.2244], ["Si", 0.3333, 0.1667, 0.2244], ["Si", 0.5, 0.5, 0.2244], ["Si", 0.6667, 0.8333, 0.2244], ["Si", 0.5, 1.0, 0.2244], ["Si", 0.6667, 0.3333, 0.2244], ["Si", 0.8333, 0.6667, 0.2244], ["Si", 0.8333, 0.1667, 0.2244], ["C", 0.1667, 0.6667, 0.2384], ["C", 0.3333, 0.0, 0.2384], ["C", 0.1667, 0.1667, 0.2384], ["C", 0.3333, 0.5, 0.2384], ["C", 0.5, 0.8333, 0.2384], ["C", 0.5, 0.3333, 0.2384], ["C", 0.6667, 0.6667, 0.2384], ["C", 0.8333, 0.0, 0.2384], ["C", 0.6667, 0.1667, 0.2384], ["C", 0.8333, 0.5, 0.2384], ["C", 0.0, 0.8333, 0.2384], ["C", 0.0, 0.3333, 0.2384], ["H", 0.1667, 0.6667, 0.2622], ["H", 0.3333, 0.0, 0.2622], ["H", 0.1667, 0.1667, 0.2622], ["H", 0.3333, 0.5, 0.2622], ["H", 0.5, 0.8333, 0.2622], ["H", 0.5, 0.3333, 0.2622], ["H", 0.6667, 0.6667, 0.2622], ["H", 0.8333, 0.0, 0.2622], ["H", 0.6667, 0.1667, 0.2622], ["H", 0.8333, 0.5, 0.2622], ["H", 0.0, 0.8333, 0.2622], ["H", 0.0, 0.3333, 0.2622], ["O", 0.6434, 0.9479, 0.8061], ["O", 0.9877, 0.4923, 0.6459], ["Al", 0.8557, 0.8169, 0.7882], ["O", 0.0764, 0.4656, 0.8585], ["O", 0.5273, 0.1906, 0.7067], ["Al", 0.6574, 0.5234, 0.8246], ["Al", 0.6527, 0.9241, 0.7679], ["O", 0.13, 0.72, 0.9112], ["O", 0.2098, 0.3825, 0.7192], ["O", 0.1964, 0.3932, 0.8023], ["Al", 0.3329, 0.0002, 0.9475], ["O", 0.8933, 0.7934, 0.7478], ["O", 0.5884, 0.0336, 0.8888], ["O", 0.7255, 0.711, 0.8193], ["Al", 0.5442, 0.3161, 0.7371], ["Al", 0.0906, 0.7337, 0.8275], ["Al", 0.9909, 0.0718, 0.8847], ["Al", 0.682, 0.5118, 0.6649], ["O", 0.8286, 0.1474, 0.963], ["O", 0.3407, 0.1601, 0.6476], ["O", 0.349, 0.6769, 0.6484], ["O", 0.7183, 0.9127, 0.8547], ["O", 0.4028, 0.1741, 0.8622], ["O", 0.6767, 0.5488, 0.9226], ["O", 0.7665, 0.4557, 0.813], ["O", 0.9729, 0.148, 0.8506], ["Al", 0.4798, 0.1069, 0.8902], ["O", 0.1571, 0.6608, 0.798], ["Al", 0.7034, 0.4589, 0.8927], ["O", 0.1394, 0.5109, 0.6878], ["O", 0.0939, 0.1288, 0.7529], ["O", 0.4004, 0.3443, 0.6982], ["Al", 0.8208, 0.9873, 0.6688], ["O", 0.0016, 0.7792, 0.7996], ["Al", 0.3747, 0.1699, 0.6853], ["O", 0.9705, 0.9771, 0.644], ["Hf", 0.8383, 0.3742, 0.7831], ["O", 0.6705, 0.3687, 0.9627], ["O", 0.6663, 0.8474, 0.6467], ["Hf", 0.167, 0.7123, 0.6826], ["O", 0.7457, 0.5367, 0.6999], ["Al", 0.08, 0.4428, 0.7262], ["O", 0.1705, 0.9162, 0.7543], ["Al", 0.8209, 0.0578, 0.8255], ["Al", 0.2072, 0.3783, 0.9248], ["Al", 0.6177, 0.6716, 0.9375], ["O", 0.9116, 0.0037, 0.7966], ["O", 0.361, 0.8421, 0.6956], ["O", 0.3773, 0.3802, 0.9144], ["O", 0.1782, 0.6559, 0.7344], ["O", 0.5762, 0.7483, 0.9084], ["Al", 0.2359, 0.0599, 0.8451], ["O", 0.8692, 0.1687, 0.6479], ["O", 0.2467, 0.1428, 0.8096], ["Al", 0.1497, 0.8501, 0.8844], ["Al", 0.5279, 0.5843, 0.7702], ["O", 0.3125, 0.993, 0.9087], ["O", 0.319, 0.668, 0.9637], ["O", 0.0377, 0.781, 0.699], ["O", 0.8434, 0.6732, 0.9647], ["Al", 0.315, 0.3401, 0.8144], ["O", 0.1794, 0.3366, 0.9623], ["O", 0.5208, 0.9184, 0.744], ["O", 0.1023, 0.2503, 0.8975], ["O", 0.8307, 0.6752, 0.6464], ["Al", 0.1131, 0.3283, 0.8598], ["Al", 0.6577, 0.9171, 0.8914], ["Al", 0.4218, 0.3393, 0.8784], ["Al", 0.3838, 0.7441, 0.7315], ["O", 0.9061, 0.9202, 0.6941], ["O", 0.5106, 0.5155, 0.9638], ["O", 0.132, 0.8234, 0.6468], ["O", 0.0942, 0.9882, 0.8743], ["O", 0.6032, 0.468, 0.8623], ["O", 0.4938, 0.4589, 0.8021], ["Hf", 0.6934, 0.137, 0.7193], ["Al", 0.0854, 0.7235, 0.7662], ["O", 0.6675, 0.7664, 0.7696], ["O", 0.9146, 0.5618, 0.7554], ["O", 0.5536, 0.2873, 0.9067], ["O", 0.0143, 0.6774, 0.8631], ["O", 0.0027, 0.3561, 0.7596], ["Hf", 0.337, 0.4876, 0.6812], ["Al", 0.5051, 0.3619, 0.9408], ["O", 0.8983, 0.2966, 0.7025], ["O", 0.4925, 0.9764, 0.6466], ["O", 0.8406, 0.9952, 0.9091], ["O", 0.1883, 0.8406, 0.9639], ["Al", 0.0448, 0.5508, 0.8885], ["O", 0.5156, 0.5111, 0.6491], ["Al", 0.8316, 0.524, 0.9452], ["O", 0.9961, 0.0052, 0.9632], ["Al", 0.2185, 0.0819, 0.772], ["O", 0.6754, 0.2748, 0.754], ["O", 0.2344, 0.8949, 0.8451], ["O", 0.8651, 0.2186, 0.8036], ["Al", 0.7979, 0.61, 0.735], ["O", 0.6682, 0.3601, 0.6469], ["O", 0.9963, 0.5323, 0.9631], ["Al", 0.9611, 0.1729, 0.7729], ["Al", 0.9913, 0.3508, 0.6668], ["O", 0.2911, 0.3414, 0.8534], ["O", 0.612, 0.5036, 0.7487], ["O", 0.4882, 0.0076, 0.9623], ["Al", 0.9735, 0.8373, 0.6668], ["O", 0.8643, 0.4782, 0.9071], ["O", 0.6924, 0.8328, 0.9629], ["O", 0.4562, 0.6765, 0.701], ["O", 0.1613, 0.3509, 0.6489], ["Al", 0.2781, 0.5851, 0.7985], ["Al", 0.1716, 0.6464, 0.9426], ["Al", 0.5056, 0.8487, 0.671], ["O", 0.797, 0.0793, 0.75], ["Al", 0.6036, 0.788, 0.827], ["O", 0.38, 0.6183, 0.7626], ["Al", 0.0388, 0.9248, 0.7235], ["Al", 0.2423, 0.2405, 0.7261], ["O", 0.3667, 0.2333, 0.7535], ["Al", 0.8459, 0.006, 0.9482], ["O", 0.2009, 0.0804, 0.7044], ["O", 0.3646, 0.1803, 0.9616], ["O", 0.6754, 0.9899, 0.6899], ["O", 0.1547, 0.5082, 0.917], ["O", 0.4237, 0.6656, 0.8231]]}, "structure_after_r2scan": {"lattice_angstrom": [[9.228, 5.328, 0.0], [-9.228, 5.328, 0.0], [0.0, 0.0, 44.89]], "sites_fractional": [["Si", 0.9962, 0.4978, 0.61], ["Si", 0.1626, 0.8313, 0.6101], ["Si", 0.9954, 0.9962, 0.6086], ["Si", 0.1641, 0.3318, 0.6116], ["Si", 0.3342, 0.6669, 0.6113], ["Si", 0.3338, 0.1627, 0.6119], ["Si", 0.5, 0.4976, 0.6115], ["Si", 0.6635, 0.8314, 0.6096], ["Si", 0.4975, 0.9951, 0.6116], ["Si", 0.6652, 0.3335, 0.6112], ["Si", 0.8324, 0.6663, 0.609], ["Si", 0.8352, 0.1634, 0.6109], ["C", 0.1659, 0.6651, 0.5973], ["C", 0.3315, 0.9969, 0.597], ["C", 0.1659, 0.1654, 0.598], ["C", 0.3328, 0.4982, 0.5981], ["C", 0.4981, 0.8304, 0.5959], ["C", 0.4976, 0.3312, 0.5969], ["C", 0.6645, 0.6646, 0.5967], ["C", 0.8302, 0.9977, 0.5956], ["C", 0.6668, 0.1655, 0.5984], ["C", 0.832, 0.4996, 0.596], ["C", 0.9984, 0.8317, 0.5954], ["C", 0.9989, 0.3317, 0.5966], ["Si", 0.167, 0.6666, 0.5547], ["Si", 0.3331, 0.9994, 0.5548], ["Si", 0.1669, 0.1669, 0.555], ["Si", 0.3334, 0.4995, 0.555], ["Si", 0.4994, 0.8327, 0.5543], ["Si", 0.4993, 0.3329, 0.5548], ["Si", 0.6658, 0.6659, 0.5544], ["Si", 0.8323, 0.9998, 0.554], ["Si", 0.6668, 0.1665, 0.5553], ["Si", 0.833, 0.4998, 0.5542], ["Si", 0.9998, 0.8328, 0.5538], ["Si", 0.9996, 0.3328, 0.5545], ["C", 0.1667, 0.5, 0.5405], ["C", 0.3333, 0.8333, 0.5405], ["C", 0.1667, 1.0, 0.5405], ["C", 0.3333, 0.3333, 0.5405], ["C", 0.5, 0.6667, 0.5405], ["C", 0.5, 0.1667, 0.5405], ["C", 0.6667, 0.5, 0.5405], ["C", 0.8333, 0.8333, 0.5405], ["C", 0.6667, 1.0, 0.5405], ["C", 0.8333, 0.3333, 0.5405], ["C", 0.0, 0.6667, 0.5405], ["C", 0.0, 0.1667, 0.5405], ["Si", 0.1667, 0.5, 0.4983], ["Si", 0.3333, 0.8333, 0.4983], ["Si", 0.1667, 1.0, 0.4983], ["Si", 0.3333, 0.3333, 0.4983], ["Si", 0.5, 0.6667, 0.4983], ["Si", 0.5, 0.1667, 0.4983], ["Si", 0.6667, 0.5, 0.4983], ["Si", 0.8333, 0.8333, 0.4983], ["Si", 0.6667, 1.0, 0.4983], ["Si", 0.8333, 0.3333, 0.4983], ["Si", 0.0, 0.6667, 0.4983], ["Si", 0.0, 0.1667, 0.4983], ["C", 0.1667, 0.6667, 0.4842], ["C", 0.3333, 0.0, 0.4842], ["C", 0.1667, 0.1667, 0.4842], ["C", 0.3333, 0.5, 0.4842], ["C", 0.5, 0.8333, 0.4842], ["C", 0.5, 0.3333, 0.4842], ["C", 0.6667, 0.6667, 0.4842], ["C", 0.8333, 0.0, 0.4842], ["C", 0.6667, 0.1667, 0.4842], ["C", 0.8333, 0.5, 0.4842], ["C", 0.0, 0.8333, 0.4842], ["C", 0.0, 0.3333, 0.4842], ["Si", 0.1667, 0.6667, 0.4422], ["Si", 0.3333, 0.0, 0.4422], ["Si", 0.1667, 0.1667, 0.4422], ["Si", 0.3333, 0.5, 0.4422], ["Si", 0.5, 0.8333, 0.4422], ["Si", 0.5, 0.3333, 0.4422], ["Si", 0.6667, 0.6667, 0.4422], ["Si", 0.8333, 0.0, 0.4422], ["Si", 0.6667, 0.1667, 0.4422], ["Si", 0.8333, 0.5, 0.4422], ["Si", 0.0, 0.8333, 0.4422], ["Si", 0.0, 0.3333, 0.4422], ["C", 1.0, 0.5, 0.4283], ["C", 0.1667, 0.8333, 0.4283], ["C", 0.0, 0.0, 0.4283], ["C", 0.1667, 0.3333, 0.4283], ["C", 0.3333, 0.6667, 0.4283], ["C", 0.3333, 0.1667, 0.4283], ["C", 0.5, 0.5, 0.4283], ["C", 0.6667, 0.8333, 0.4283], ["C", 0.5, 1.0, 0.4283], ["C", 0.6667, 0.3333, 0.4283], ["C", 0.8333, 0.6667, 0.4283], ["C", 0.8333, 0.1667, 0.4283], ["Si", 1.0, 0.5, 0.3861], ["Si", 0.1667, 0.8333, 0.3861], ["Si", 0.0, 0.0, 0.3861], ["Si", 0.1667, 0.3333, 0.3861], ["Si", 0.3333, 0.6667, 0.3861], ["Si", 0.3333, 0.1667, 0.3861], ["Si", 0.5, 0.5, 0.3861], ["Si", 0.6667, 0.8333, 0.3861], ["Si", 0.5, 1.0, 0.3861], ["Si", 0.6667, 0.3333, 0.3861], ["Si", 0.8333, 0.6667, 0.3861], ["Si", 0.8333, 0.1667, 0.3861], ["C", 0.1667, 0.6667, 0.3721], ["C", 0.3333, 0.0, 0.3721], ["C", 0.1667, 0.1667, 0.3721], ["C", 0.3333, 0.5, 0.3721], ["C", 0.5, 0.8333, 0.3721], ["C", 0.5, 0.3333, 0.3721], ["C", 0.6667, 0.6667, 0.3721], ["C", 0.8333, 0.0, 0.3721], ["C", 0.6667, 0.1667, 0.3721], ["C", 0.8333, 0.5, 0.3721], ["C", 0.0, 0.8333, 0.3721], ["C", 0.0, 0.3333, 0.3721], ["H", 0.1667, 0.6667, 0.3482], ["H", 0.3333, 0.0, 0.3482], ["H", 0.1667, 0.1667, 0.3482], ["H", 0.3333, 0.5, 0.3482], ["H", 0.5, 0.8333, 0.3482], ["H", 0.5, 0.3333, 0.3482], ["H", 0.6667, 0.6667, 0.3482], ["H", 0.8333, 0.0, 0.3482], ["H", 0.6667, 0.1667, 0.3482], ["H", 0.8333, 0.5, 0.3482], ["H", 0.0, 0.8333, 0.3482], ["H", 0.0, 0.3333, 0.3482], ["Si", 0.9996, 0.5038, 0.0005], ["Si", 0.1681, 0.8345, 0.0008], ["Si", 0.0023, 0.0015, 0.9995], ["Si", 0.1696, 0.3342, 0.9979], ["Si", 0.3319, 0.6676, 0.9996], ["Si", 0.3373, 0.1692, 0.9999], ["Si", 0.501, 0.5032, 0.0009], ["Si", 0.6703, 0.8333, 0.0007], ["Si", 0.5007, 0.0012, 0.9986], ["Si", 0.6673, 0.3363, 0.0002], ["Si", 0.8353, 0.6697, 0.0004], ["Si", 0.8329, 0.1651, 0.9989], ["C", 0.1665, 0.6676, 0.0146], ["C", 0.335, 0.0023, 0.0142], ["C", 0.1696, 0.1682, 0.013], ["C", 0.3338, 0.5014, 0.0135], ["C", 0.5021, 0.8345, 0.0127], ["C", 0.5008, 0.3356, 0.0139], ["C", 0.6679, 0.6674, 0.0145], ["C", 0.835, 0.0008, 0.0144], ["C", 0.6675, 0.1687, 0.0128], ["C", 0.8333, 0.5013, 0.0144], ["C", 0.0016, 0.835, 0.0138], ["C", 0.0012, 0.335, 0.0121], ["Si", 0.1665, 0.6666, 0.0562], ["Si", 0.3335, 0.0006, 0.056], ["Si", 0.1672, 0.1667, 0.0555], ["Si", 0.3331, 0.5, 0.0557], ["Si", 0.5004, 0.8337, 0.0555], ["Si", 0.4997, 0.3334, 0.0561], ["Si", 0.6668, 0.6668, 0.0563], ["Si", 0.8335, 0.0, 0.056], ["Si", 0.6667, 0.1669, 0.0554], ["Si", 0.8333, 0.5, 0.0562], ["Si", 0.0002, 0.8337, 0.0559], ["Si", 0.0003, 0.3335, 0.0552], ["C", 0.1667, 0.5, 0.07], ["C", 0.3333, 0.8333, 0.07], ["C", 0.1667, 1.0, 0.07], ["C", 0.3333, 0.3333, 0.07], ["C", 0.5, 0.6667, 0.07], ["C", 0.5, 0.1667, 0.07], ["C", 0.6667, 0.5, 0.07], ["C", 0.8333, 0.8333, 0.07], ["C", 0.6667, 1.0, 0.07], ["C", 0.8333, 0.3333, 0.07], ["C", 0.0, 0.6667, 0.07], ["C", 0.0, 0.1667, 0.07], ["Si", 0.1667, 0.5, 0.1122], ["Si", 0.3333, 0.8333, 0.1122], ["Si", 0.1667, 1.0, 0.1122], ["Si", 0.3333, 0.3333, 0.1122], ["Si", 0.5, 0.6667, 0.1122], ["Si", 0.5, 0.1667, 0.1122], ["Si", 0.6667, 0.5, 0.1122], ["Si", 0.8333, 0.8333, 0.1122], ["Si", 0.6667, 1.0, 0.1122], ["Si", 0.8333, 0.3333, 0.1122], ["Si", 0.0, 0.6667, 0.1122], ["Si", 0.0, 0.1667, 0.1122], ["C", 0.1667, 0.6667, 0.1262], ["C", 0.3333, 0.0, 0.1262], ["C", 0.1667, 0.1667, 0.1262], ["C", 0.3333, 0.5, 0.1262], ["C", 0.5, 0.8333, 0.1262], ["C", 0.5, 0.3333, 0.1262], ["C", 0.6667, 0.6667, 0.1262], ["C", 0.8333, 0.0, 0.1262], ["C", 0.6667, 0.1667, 0.1262], ["C", 0.8333, 0.5, 0.1262], ["C", 0.0, 0.8333, 0.1262], ["C", 0.0, 0.3333, 0.1262], ["Si", 0.1667, 0.6667, 0.1683], ["Si", 0.3333, 0.0, 0.1683], ["Si", 0.1667, 0.1667, 0.1683], ["Si", 0.3333, 0.5, 0.1683], ["Si", 0.5, 0.8333, 0.1683], ["Si", 0.5, 0.3333, 0.1683], ["Si", 0.6667, 0.6667, 0.1683], ["Si", 0.8333, 0.0, 0.1683], ["Si", 0.6667, 0.1667, 0.1683], ["Si", 0.8333, 0.5, 0.1683], ["Si", 0.0, 0.8333, 0.1683], ["Si", 0.0, 0.3333, 0.1683], ["C", 1.0, 0.5, 0.1822], ["C", 0.1667, 0.8333, 0.1822], ["C", 0.0, 0.0, 0.1822], ["C", 0.1667, 0.3333, 0.1822], ["C", 0.3333, 0.6667, 0.1822], ["C", 0.3333, 0.1667, 0.1822], ["C", 0.5, 0.5, 0.1822], ["C", 0.6667, 0.8333, 0.1822], ["C", 0.5, 1.0, 0.1822], ["C", 0.6667, 0.3333, 0.1822], ["C", 0.8333, 0.6667, 0.1822], ["C", 0.8333, 0.1667, 0.1822], ["Si", 1.0, 0.5, 0.2244], ["Si", 0.1667, 0.8333, 0.2244], ["Si", 0.0, 0.0, 0.2244], ["Si", 0.1667, 0.3333, 0.2244], ["Si", 0.3333, 0.6667, 0.2244], ["Si", 0.3333, 0.1667, 0.2244], ["Si", 0.5, 0.5, 0.2244], ["Si", 0.6667, 0.8333, 0.2244], ["Si", 0.5, 1.0, 0.2244], ["Si", 0.6667, 0.3333, 0.2244], ["Si", 0.8333, 0.6667, 0.2244], ["Si", 0.8333, 0.1667, 0.2244], ["C", 0.1667, 0.6667, 0.2384], ["C", 0.3333, 0.0, 0.2384], ["C", 0.1667, 0.1667, 0.2384], ["C", 0.3333, 0.5, 0.2384], ["C", 0.5, 0.8333, 0.2384], ["C", 0.5, 0.3333, 0.2384], ["C", 0.6667, 0.6667, 0.2384], ["C", 0.8333, 0.0, 0.2384], ["C", 0.6667, 0.1667, 0.2384], ["C", 0.8333, 0.5, 0.2384], ["C", 0.0, 0.8333, 0.2384], ["C", 0.0, 0.3333, 0.2384], ["H", 0.1667, 0.6667, 0.2622], ["H", 0.3333, 0.0, 0.2622], ["H", 0.1667, 0.1667, 0.2622], ["H", 0.3333, 0.5, 0.2622], ["H", 0.5, 0.8333, 0.2622], ["H", 0.5, 0.3333, 0.2622], ["H", 0.6667, 0.6667, 0.2622], ["H", 0.8333, 0.0, 0.2622], ["H", 0.6667, 0.1667, 0.2622], ["H", 0.8333, 0.5, 0.2622], ["H", 0.0, 0.8333, 0.2622], ["H", 0.0, 0.3333, 0.2622], ["O", 0.6381, 0.9231, 0.8061], ["O", 0.9909, 0.4892, 0.6465], ["Al", 0.8491, 0.7935, 0.7881], ["O", 0.0696, 0.4451, 0.8587], ["O", 0.5228, 0.173, 0.7072], ["Al", 0.6501, 0.4995, 0.8248], ["Al", 0.6452, 0.9, 0.7678], ["O", 0.1202, 0.7016, 0.9117], ["O", 0.1976, 0.3563, 0.7185], ["O", 0.1873, 0.3713, 0.805], ["Al", 0.3287, 0.9917, 0.9478], ["O", 0.8893, 0.7719, 0.748], ["O", 0.5798, 0.0068, 0.8887], ["O", 0.717, 0.6865, 0.8191], ["Al", 0.5373, 0.2928, 0.7384], ["Al", 0.0834, 0.7114, 0.8278], ["Al", 0.987, 0.0555, 0.8848], ["Al", 0.6799, 0.5053, 0.6647], ["O", 0.8254, 0.1416, 0.9631], ["O", 0.3387, 0.1555, 0.6476], ["O", 0.3441, 0.6742, 0.6485], ["O", 0.7138, 0.8894, 0.8549], ["O", 0.3986, 0.1512, 0.8623], ["O", 0.6746, 0.5281, 0.9222], ["O", 0.7588, 0.431, 0.8132], ["O", 0.9681, 0.1277, 0.8503], ["Al", 0.4745, 0.0839, 0.8903], ["O", 0.1505, 0.6385, 0.7984], ["Al", 0.6982, 0.4338, 0.8927], ["O", 0.1349, 0.4952, 0.6886], ["O", 0.0866, 0.1033, 0.7525], ["O", 0.3953, 0.3261, 0.6989], ["Al", 0.8176, 0.9741, 0.6691], ["O", 0.9931, 0.7537, 0.7997], ["Al", 0.3721, 0.1542, 0.6851], ["O", 0.968, 0.9699, 0.6446], ["Hf", 0.8338, 0.3524, 0.7836], ["O", 0.6685, 0.359, 0.9632], ["O", 0.6618, 0.8396, 0.6466], ["Hf", 0.1641, 0.6964, 0.6814], ["O", 0.7405, 0.5253, 0.6999], ["Al", 0.0752, 0.4247, 0.7267], ["O", 0.165, 0.894, 0.7548], ["Al", 0.8156, 0.0343, 0.8254], ["Al", 0.2046, 0.362, 0.9244], ["Al", 0.6328, 0.6613, 0.9392], ["O", 0.9057, 0.9806, 0.7963], ["O", 0.3565, 0.8252, 0.6956], ["O", 0.3727, 0.3601, 0.9144], ["O", 0.1732, 0.6354, 0.7353], ["O", 0.5828, 0.729, 0.9096], ["Al", 0.2307, 0.0392, 0.8454], ["O", 0.8652, 0.1611, 0.6481], ["O", 0.2401, 0.1204, 0.8098], ["Al", 0.1423, 0.8302, 0.8846], ["Al", 0.5216, 0.5614, 0.7703], ["O", 0.3074, 0.974, 0.9089], ["O", 0.3146, 0.6634, 0.9638], ["O", 0.0353, 0.7652, 0.6986], ["O", 0.8288, 0.6625, 0.9638], ["Al", 0.3082, 0.3168, 0.8147], ["O", 0.1795, 0.3312, 0.9623], ["O", 0.5111, 0.8941, 0.7448], ["O", 0.0978, 0.2342, 0.8972], ["O", 0.8289, 0.6694, 0.6466], ["Al", 0.1088, 0.3093, 0.8585], ["Al", 0.6542, 0.8945, 0.8917], ["Al", 0.4167, 0.3158, 0.8788], ["Al", 0.376, 0.7217, 0.732], ["O", 0.9036, 0.9072, 0.6947], ["O", 0.5117, 0.5061, 0.9637], ["O", 0.1319, 0.8179, 0.6468], ["O", 0.089, 0.9695, 0.8747], ["O", 0.5977, 0.4435, 0.8624], ["O", 0.4859, 0.4356, 0.8023], ["Hf", 0.6899, 0.1211, 0.7197], ["Al", 0.0794, 0.7013, 0.7665], ["O", 0.6613, 0.7432, 0.7691], ["O", 0.9087, 0.5389, 0.7553], ["O", 0.548, 0.2649, 0.907], ["O", 0.0068, 0.6563, 0.8634], ["O", 0.9975, 0.3325, 0.7597], ["Hf", 0.3315, 0.4684, 0.6817], ["Al", 0.5026, 0.3488, 0.9409], ["O", 0.8926, 0.2824, 0.7027], ["O", 0.4915, 0.9749, 0.647], ["O", 0.8372, 0.983, 0.9093], ["O", 0.1818, 0.8393, 0.9643], ["Al", 0.0388, 0.531, 0.8886], ["O", 0.5126, 0.5033, 0.6493], ["Al", 0.8269, 0.5124, 0.9449], ["O", 0.9927, 0.0008, 0.9634], ["Al", 0.212, 0.059, 0.7723], ["O", 0.6679, 0.2502, 0.755], ["O", 0.2267, 0.873, 0.8454], ["O", 0.8562, 0.1938, 0.8035], ["Al", 0.7924, 0.5892, 0.7353], ["O", 0.6685, 0.3555, 0.6468], ["O", 0.9928, 0.5268, 0.9633], ["Al", 0.9523, 0.1479, 0.7726], ["Al", 0.9874, 0.3408, 0.6669], ["O", 0.2853, 0.3157, 0.8537], ["O", 0.608, 0.48, 0.7496], ["O", 0.4845, 0.0015, 0.9627], ["Al", 0.975, 0.8293, 0.667], ["O", 0.8597, 0.4566, 0.9075], ["O", 0.6918, 0.8278, 0.9634], ["O", 0.4453, 0.6512, 0.7024], ["O", 0.1573, 0.3423, 0.6488], ["Al", 0.2715, 0.5627, 0.7995], ["Al", 0.1665, 0.6285, 0.9421], ["Al", 0.5011, 0.8428, 0.6701], ["O", 0.7891, 0.0562, 0.7498], ["Al", 0.5969, 0.7648, 0.8274], ["O", 0.3719, 0.5924, 0.7636], ["Al", 0.035, 0.9055, 0.724], ["Al", 0.236, 0.219, 0.726], ["O", 0.3592, 0.2117, 0.754], ["Al", 0.8422, 0.0004, 0.9483], ["O", 0.1984, 0.0603, 0.7043], ["O", 0.3623, 0.1729, 0.9619], ["O", 0.6702, 0.9735, 0.6902], ["O", 0.1523, 0.4925, 0.9168], ["O", 0.4163, 0.6439, 0.8243]]}, "definitions": "The barrier for holes is the channel's valence edge less the insulator's, and that for electrons is the insulator's conduction edge less the channel's. By our own rule, the glass's valence edge passes over one filled level for every 20 anions, which in oxides usually puts it 0.2 to 0.7 eV under the highest, and with nitrogen can put it further. Its conduction edge passes over up to as many empty levels that are spread over fewer than ten atoms.", "notes_on_the_results": {"known_limit": "Against 12 measured cases on GaN and SiC, ten of this method's conduction edges were within about 0.8 eV, as often high as low. MgO's was about 3 eV too low, and that of an oxide of Al and Ti 1.5 eV too high. So a change in the barrier for electrons between insulators was no better than predicting none. "}, "run_times": ["r²SCAN and HSE06 on the channel's crystal (8 atoms): 8 s on 16 vCPUs (Intel Xeon).", "melt, quench and vibrations of the glass with PET-MAD, 6 runs (120 atoms): 1,011 to 3,952 s each on 4 vCPUs (AMD EPYC, Intel Xeon).", "r²SCAN relaxation of the glass in the DFT code, 6 runs (120 atoms): 106 to 282 s each on 16 vCPUs (AMD EPYC, Intel Xeon).", "levels of the glass in the DFT code, once with HSE06 and twice with dielectric-dependent PBE0, 6 runs (120 atoms): 231 to 403 s each on 16 vCPUs (AMD EPYC, Intel Xeon).", "melt and quench of the insulator on the channel with PET-MAD, 10 runs (292 atoms): 926 to 2,354 s each on 16 vCPUs (AMD EPYC, Intel Xeon).", "r²SCAN relaxation of the stack in the DFT code, 10 runs (388 atoms): 175 to 316 s each on 16 vCPUs (AMD EPYC, Intel Xeon)."]}